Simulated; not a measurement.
{"formula": "C4H8N3O3P", "space_group": "P2_1", "property": "band gap", "method": {"name": "HSE06, without phonons or spin–orbit coupling, but for the values that name the coupling", "program": "dft", "known_error": ""}, "notes": ["Coordinates of k are in the reciprocal axes of the conventional cell."], "structure": {"cell": {"a": 4.38, "b": 16.748, "c": 4.761, "beta": 94.09}, "sites": [["C", "2a", 0.0502, 0, 0.4023], ["C", "2a", 0.0267, 0.1381, 0.7048], ["C", "2a", 0.1668, 0.622, 0.5348], ["C", "2a", 0.2333, 0.0796, 0.7868], ["H", "2a", 0.0122, 0.1931, 0.821], ["H", "2a", 0.0822, 0.4248, 0.9134], ["H", "2a", 0.0336, 0.297, 0.35], ["H", "2a", 0.23, 0.8903, 0.3123], ["H", "2a", 0.3342, 0.6662, 0.6104], ["H", "2a", 0.4035, 0.967, 0.7004], ["H", "2a", 0.3985, 0.0834, 0.9673], ["H", "2a", 0.538, 0.7773, 0.1038], ["P", "2a", 0.3394, 0.3182, 0.3189], ["O", "2a", 0.3474, 0.4024, 0.2044], ["O", "2a", 0.4766, 0.8037, 0.4057], ["O", "2a", 0.5534, 0.7565, 0.9055], ["N", "2a", 0.075, 0.9341, 0.254], ["N", "2a", 0.16, 0.5552, 0.683], ["N", "2a", 0.2423, 0.0119, 0.6367]], "relaxed_in": "r²SCAN+rVV10", "starting_structure": "a measured one from the Crystallography Open Database"}, "values": {"band_gap_eV": 3.49, "gap_type": "direct", "valence_top_at": "zone-boundary point k = (0, 0, 0.5)", "conduction_bottom_at": "zone-boundary point k = (0, 0, 0.5)", "least_direct_gap_eV": 3.49, "band_gap_with_spin_orbit_eV": 3.49}, "ground_state": {"method": "r²SCAN+rVV10", "program": "dft", "energy_above_hull_meV_per_atom": 176, "band_gap_eV": 2.67, "magnetic_order": "none"}, "notes_on_the_results": {"notes": ["Spin–orbit coupling doesn't change the gap in r²SCAN on this structure, and so is taken not to change HSE06's.", "The remaining notes are on the crystal's structure and ground state.", "Its volume ends 7% smaller than in the measured structure from which it began. The calculation leaves out thermal and zero-point expansion."]}, "run_times": {"this_property": ["HSE06 single point with band energies (38 atoms, 30 k-points, bands at 4 k-points): 17 s on 16 vCPUs (AMD EPYC).", "r²SCAN single point (38 atoms, 30 k-points): 13 s on 4 vCPUs (AMD EPYC).", "r²SCAN single point (38 atoms, 120 k-points): 13 s on 16 vCPUs (AMD EPYC).", "r²SCAN single point with band energies, 2 runs (38 atoms, 30 k-points): 6 s (bands at 5 k-points) and 19 s (bands at 75 k-points) on 16 vCPUs.", "r²SCAN+SOC single point with band energies (38 atoms, 30 k-points, with a search for the band edges over many further k-points): 52 s on 16 vCPUs (AMD EPYC).", "Together these used 29 vCPU-minutes.", "Of these, the runs added for a study of the band edges with spin–orbit coupling (methods run: r²SCAN, r²SCAN+SOC) used 25 vCPU-minutes.", "A calculation may also rest on runs that weren't added for it."]}}